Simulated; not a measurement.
{"formula": "Ca2Rh4InGe3", "space_group": "P-4m2", "property": "Bader charges", "method": {"name": "r²SCAN, with Bader's analysis of the density", "program": "our DFT code", "known_error": "In our tests on over 100 crystals, our DFT code's and VASP's mean charges of an element differed by 0.01 e in the median, and by about 0.3 e at most, in perchlorates, where our DFT code's match a calculation with all the electrons."}, "notes": ["Sites are numbered by element in the order of the structure's list, and are given only where an element's atoms differ by 0.05 e or more.", "A Bader charge is not an oxidation state: in a salt it's usually smaller, and in an alloy it also counts how the atoms share the space.", "Our own script averages the atoms' charges, and gives any maximum of the density on a bond between two like atoms of a non-metal or metalloid to those atoms.", "Electrons between the atoms, as in an electride, count as an atom's unless the density has a maximum there."], "structure": {"cell": {"a": 4.216, "c": 10.43}, "sites": [["Ca", "2g", 0, 0.5, 0.2418], ["Rh", "1a", 0, 0, 0], ["Rh", "1b", 0.5, 0.5, 0], ["Rh", "2g", 0, 0.5, 0.6463], ["In", "1c", 0.5, 0.5, 0.5], ["Ge", "1d", 0, 0, 0.5], ["Ge", "2g", 0, 0.5, 0.8785]], "relaxed_in": "r²SCAN", "starting_structure": "a calculated one from the Alexandria database"}, "values": {"mean_charges_e": {"Ca": 1.44, "Rh": -0.85, "In": 0.46, "Ge": 0.01}, "charges_of_unlike_sites_e": {"Rh1": -0.65, "Rh2": -0.65, "Rh3": -1.04, "Ge1": -0.08, "Ge2": 0.06}, "mean_basin_volumes_Å3": {"Ca": 13.5, "Rh": 21.7, "In": 18.4, "Ge": 17.7}}, "ground_state": {"method": "r²SCAN", "program": "our DFT code", "energy_above_hull_meV_per_atom": 52, "magnetic_order": "none"}, "run_times": {"this_property": ["Our DFT code, r²SCAN single point with Bader charges (10 atoms, 486 k-points): 44 s on 4 vCPUs (AMD EPYC)."]}}